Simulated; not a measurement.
{"formula": "CsGeI3", "space_group": "R3m", "property": "the band gap in LAK, TASK, mTASK or HLE17, semilocal stand-ins for a hybrid", "method": {"name": "a meta-GGA made for gaps, starting from the crystal as relaxed in r²SCAN+rVV10", "program": "VASP 6.6.1", "settings": {"functional": "mTASK"}, "run_in": "mTASK", "in_general": "Each meta-GGA is self-consistent on the ground state's structure and magnetic order, without spin–orbit coupling. In our tests against measured gaps, mean errors for s–p semiconductors and wide-gap insulators were: TASK +0.1 and −0.5 eV, mTASK +0.4 and +0.5, LAK −0.2 and −2.4, HLE17 −0.3 and −1.7, and r²SCAN −0.6 and −2.5. All were low for oxides with empty d shells, and TASK averaged −0.7 in oxides and fluorides. VASP gives the levels, and our own scripts find the band edges. Any check in GPAW calls Libxc through a wrapper of our own for LAK and HLE17, and makes some of its PAW files afresh."}, "structure": {"cell": {"a": 8.322, "c": 10.51}, "sites": [["Cs", "3a", 0, 0, 0], ["Ge", "3a", 0, 0, 0.4682], ["I", "9b", 0.1657, 0.8343, 0.3367]], "relaxed_in": "r²SCAN+rVV10", "starting_structure": "a measured one from the Crystallography Open Database"}, "values": {"band_gap_in_mTASK_in_eV": 1.08, "excess_of_the_least_direct_gap_over_the_band_gap_in_mTASK_in_eV": 0}, "notes_on_the_results": {"notes": ["Band gap in mTASK, by VASP, on the structure that r²SCAN+rVV10 gave: 1.08 eV, direct, at the zone-boundary point k = (0, 0, 1.5). Here k is in the reciprocal axes of the conventional cell.", "Band gap in r²SCAN+rVV10 itself, by our DFT code in the ground state: 0.83 eV, direct, at the zone-boundary point k = (0, 0, 1.5)."]}, "run_times": {"this_calculation": ["VASP, mTASK ground state and band-edge search (5 atoms, 108 k-points): 1.7 min on 16 vCPUs (Intel Xeon)."]}}